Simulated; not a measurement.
{"formula": "V6PdGe", "space_group": "Pm-3", "property": "relaxed structure and formation energy", "method": {"name": "r²SCAN", "program": "dft", "known_error": "On magnetic metals in our tests, it missed measured formation enthalpies by 0.08 eV per atom and volumes by 2% on average. Its competing phases and elements may have used one too. Put on one zero, their energies agreed within 0.13 meV per atom in nine of ten, but about one magnetic run in fifty ended in another state."}, "notes": ["A learned potential took the relaxation's first steps, and DFT finished it. No distortion of lower symmetry was looked for, except any that an order of spins or orbitals brings, so the crystal may be unstable against one.", "The hull is built from a list of measured and predicted phases of these elements, in the same method. Most of those were relaxed by a learned potential and then loosely by DFT, which in a few left the potential's cell as it was.", "In our tests the cohesive energies of 22 transition metals missed by 0.4 eV per atom on average, and a compound carries its elements' errors in proportion.", "The states at the Fermi level are averaged over about 0.1 eV.", "The formation energy is relative to bcc V, fcc Pd (ferromagnetic in r²SCAN, unlike the real metal; the moments lower that metal by about 10 meV per Pd atom) and diamond Ge.", "Our list of phases has no other structure of this formula, so none was compared.", "r²SCAN can give a metal moments that are too large, or that the real one lacks, and can choose the wrong order."], "caution": "Some of these results are doubtful; see the notes after them.", "structure": {"cell": {"a": 4.789}, "sites": [["V", "6f", 0.2507, 0, 0.5], ["Pd", "1a", 0, 0, 0], ["Ge", "1b", 0.5, 0.5, 0.5]], "relaxed_in": "r²SCAN", "before_relaxation": {"source": "a calculated one, made by putting other elements into a structure from the Materials Project or the Crystallography Open Database and relaxing it with the learned potential PET-OMat", "space_group": "Pm-3", "cell": {"a": 4.783}, "sites": [["V", "6f", 0.2515, 0, 0.5], ["Pd", "1a", 0, 0, 0], ["Ge", "1b", 0.5, 0.5, 0.5]]}}, "values": {"formation_energy_eV_per_atom": -0.245, "energy_above_hull_meV_per_atom": 28, "cohesive_energy_eV_per_atom": 4.75, "band_gap_eV": 0.0, "states_at_fermi_level_per_eV_per_atom": 1.15, "unenhanced_sommerfeld_coefficient_mJ_per_K2_per_mol_of_atoms": 2.71, "density_g_per_cm3": 7.33, "volume_Å3_per_atom": 13.73, "magnetic_order": "antiferromagnetic", "kind_of_order_is_decided_in_this_method": true, "net_moment_μB_per_formula_unit": 0.0, "dimensions_of_bonding": 3, "is_polar": false, "nearest_neighbours_Å": {"V–V": 2.39, "V–Ge": 2.68, "V–Pd": 2.68}, "neighbours": {"V": "10 V (1 at 2.39, 1 at 2.40 and 8 at 2.93 Å), 2 Ge at 2.68 Å and 2 Pd at 2.68 Å", "Pd": "12 V at 2.68 Å [icosahedron]", "Ge": "12 V at 2.68 Å [icosahedron]"}, "lowest_mixture_of_other_formulas": [{"formula": "V3Ge", "space_group": "Pm-3n", "share_of_atoms": 0.5, "formation_energy_eV_per_atom": -0.384, "structure_is_from": "the Materials Project"}, {"formula": "V5Pd", "space_group": "C2/m", "share_of_atoms": 0.321, "formation_energy_eV_per_atom": -0.126, "structure_is_by_analogy": true}, {"formula": "V3Pd2", "space_group": "I4/mmm", "share_of_atoms": 0.179, "formation_energy_eV_per_atom": -0.228, "structure_is_from": "OQMD"}], "energy_above_that_mixture_meV_per_atom": 28}, "notes_on_the_results": {"notes": ["In its magnetic order, a distortion strains the crystal by up to 0.7% and shifts atoms by up to 0.02 Å, which is averaged out in the structure that is given."]}, "run_times": {"relaxation_and_ground_state": ["The learned potential PET-OMat, first guess at the structure, which DFT may not use (8 atoms): 6 s on 4 vCPUs (AMD EPYC).", "r²SCAN single point, 10 runs (8 atoms): from 6 s (432 k-points, light settings) to 50 s (432 k-points, spin-polarised, light settings) on 4 vCPUs (AMD EPYC), summing to 3.1 min.", "r²SCAN single point, 5 runs (spin-polarised): from 13 s (16 atoms, 6×6×6 k-mesh, light settings) to 36 s (8 atoms, 880 k-points) on 16 vCPUs (AMD EPYC), summing to 2.0 min.", "r²SCAN relaxation, 3 runs (8 atoms, 432 k-points, spin-polarised): from 8 s (4 steps) to 22 s (6 steps) on 16 vCPUs (AMD EPYC), summing to 44 s.", "r²SCAN single point (16 atoms, 6×6×6 k-mesh, spin-polarised, light settings): 68 s on 16 vCPUs (AMD EPYC).", "r²SCAN single point (8 atoms, 432 k-points, spin-polarised, light settings): 3.7 min on 4 vCPUs (AMD EPYC).", "r²SCAN relaxation (8 atoms, 432 k-points, spin-polarised, 7 steps): 5.5 min on 16 vCPUs (AMD EPYC).", "r²SCAN single point with band energies (8 atoms, 864 k-points, bands at 342 k-points, spin-polarised): 49 s on 16 vCPUs (AMD EPYC).", "Together these used 3.2 vCPU-hours."]}}